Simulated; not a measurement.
{"formula": "Ta0.233Nb0.767N", "space_group": "P-6m2", "property": "random alloy", "of": {"alloy": "Ta1-xNbxN", "x": 0.767}, "method": {"name": "r²SCAN on a special quasirandom cell of 60 atoms, at 0 K and without the entropy of mixing", "program": "The DFT code, and icet 4.0 for the arrangement", "known_error": "We have no test on such alloys, and in our tests on eight alloys of two metals, the mixing energy missed the measured or fitted one by 17 meV per atom on average, and by 48 in Cu–Au."}, "notes": ["Neither end member was found to have moments, and the cell was calculated without spin.", "The distances are means over each shared site's 6 nearest atoms.", "The formation energy is relative to bcc Nb, bcc Ta and N₂ molecules.", "Our list of phases has no other structure of this formula, so none was compared."], "values": {"mixing_energy_meV_per_atom": -2.1, "interaction_parameter_eV_per_shared_site": -0.023, "formation_energy_eV_per_atom": -1.335, "density_g_per_cm3": 9.76, "volume_Å3_per_atom": 10.84, "volume_above_vegards_law_percent": 0.0, "mean_nearest_neighbour_distances_Å": {"Ta–N": 2.22, "Nb–N": 2.23}}, "structure": {"cell": {"a": 2.949, "c": 2.879}, "sites": [[{"Ta": 0.233, "Nb": 0.767}, "1a", 0, 0, 0], ["N", "1d", "1/3", "2/3", 0.5]], "relaxed_in": "r²SCAN", "starting_structure": "one between the relaxed TaN and NbN, both begun in the structure of TaN, which is a measured one from the Crystallography Open Database"}, "ground_state": {"method": "r²SCAN", "program": "dft", "energy_above_hull_meV_per_atom": 10}, "notes_on_the_results": {"notes": ["Among measured and predicted phases the hull is of NbN (P-62m) and Ta2NbN3 (P-62m), and lies 12 meV per atom below the end members in this structure, from which the mixing energy is taken.", "The mixing energy takes the end members on the cell's own k-points, and would be −2.1 meV per atom with them on their usual meshes. In our tests on small cells of metals, the k-points left errors of up to 4 meV per atom in the mixing energy.", "The structure is the supercell's average, in TaN's symmetry, and the atoms lie up to 0.03 Å from its sites. A learned potential took the relaxation's first steps, and DFT finished it."]}, "run_times": {"this_property": ["r²SCAN single point, 10 runs (2 atoms): from 4 s (8×8×8 k-mesh, spin-polarised) to 28 s (4,500 k-points) on 4 vCPUs, summing to 96 s.", "r²SCAN single point (60 atoms, 150 k-points): 3.0 min on 16 vCPUs (AMD EPYC).", "r²SCAN relaxation, 4 runs (2 atoms): from 10 s (17×17×17 k-mesh, 5 steps) to 17 s (23×23×23 k-mesh, 4 steps) on 4 vCPUs, summing to 52 s.", "r²SCAN relaxation (60 atoms, 4×4×4 k-mesh, 4 steps): 2.2 min on 16 vCPUs (AMD EPYC).", "r²SCAN single point with band energies, 8 runs (2 atoms, 2,366 k-points): from 5 s (bands at 20 k-points) to 18 s (bands at 2,185 k-points) on 4 vCPUs, summing to 62 s.", "r²SCAN single point with density of states (2 atoms, 20×20×20 k-mesh): 13 s on 4 vCPUs (Intel Xeon).", "r²SCAN+SOC single point with density of states (2 atoms, 20×20×20 k-mesh): 7 s on 16 vCPUs (Intel Xeon).", "r²SCAN+SOC single point with band energies (2 atoms, 20×20×20 k-mesh, bands at 10 k-points): 13 s on 4 vCPUs (Intel Xeon).", "The learned potential PET-MAD, first guess at the structure, which DFT may not use (2 atoms): 12 s on 4 vCPUs (AMD EPYC).", "The learned potential PET-MAD, relaxations of the shaken end members, with the choice of their supercell, 2 runs: 31 s (60 atoms) and 38 s (130 atoms) on 4 vCPUs.", "HSE06 single point with band energies, 2 runs (2 atoms, 810 k-points, bands at 5 k-points): 22 to 23 s each on 16 vCPUs (AMD EPYC).", "icet and the learned potential PET-MAD, search for a special quasirandom structure, and its relaxation to start DFT from (60 atoms): 23 s on 4 vCPUs (AMD EPYC).", "Together these used 2.0 vCPU-hours.", "Of these, the runs added for a random alloy's supercell (methods run: r²SCAN, a learned potential, HSE06) used 1.9 vCPU-hours.", "A calculation may also rest on runs that weren't added for it.", "Its runs, timed or not, include those on its pure end members."]}}